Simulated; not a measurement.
{"formula": "Hg6TiAs4Cl7", "space_group": "Pa-3", "property": "electric field gradients and quadrupole couplings", "method": {"name": "r²SCAN+rVV10", "program": "dft", "known_error": "These runs use the DFT code's usual PAW data, as the ground state did."}, "notes": ["The gradients are for atoms at rest. Vzz is the tensor's principal value of largest size. A coupling is the size of eQVzz/h, for the isotope's tabulated quadrupole moment Q (Stone, IAEA, INDC(NDS)-0833, 2021). A site's number counts its element's sites in the structure's order.", "Spin–orbit coupling is left out, which can move the gradients at and beside Hg. In our tests it moved some heavy elements' by next to nothing, and Bi's in Bi₂Se₃ by over half.", "We haven't compared a gradient at Hg with measurement, so the known error doesn't cover it.", "The remaining notes are on the crystal's structure and ground state.", "Without a U, the gap in r²SCAN+rVV10 of a compound with moments on an open d shell can be several times too narrow.", "r²SCAN+rVV10 can choose the wrong magnetic order, or give one to a crystal that really has none."], "caution": "The crystal's structure or ground state is in some doubt; see the notes after the results.", "values": {"sites": {"Hg": {"Vzz_1e21_V_per_m2": -64.7, "asymmetry": 0.1, "Vzz_axis": "towards a neighbouring As", "isotope": "201Hg", "quadrupole_coupling_size_MHz": 606, "highest_NQR_line_MHz": 303}, "Ti": {"Vzz_1e21_V_per_m2": 8.07, "asymmetry": 0.33, "isotope": "49Ti", "quadrupole_coupling_size_MHz": 48.2, "highest_NQR_line_MHz": 10.2}, "As1": {"Vzz_1e21_V_per_m2": 8.32, "asymmetry": 0.03, "isotope": "75As", "quadrupole_coupling_size_MHz": 62.6, "highest_NQR_line_MHz": 31.3}, "As2": {"Vzz_1e21_V_per_m2": 17.5, "asymmetry": 0.03, "isotope": "75As", "quadrupole_coupling_size_MHz": 132, "highest_NQR_line_MHz": 65.9}, "Cl1": {"Vzz_1e21_V_per_m2": 5.03, "asymmetry": 0.04, "isotope": "35Cl", "quadrupole_coupling_size_MHz": 9.93, "highest_NQR_line_MHz": 4.96}, "Cl2": {"Vzz_1e21_V_per_m2": 4.27, "asymmetry": 0.52, "isotope": "35Cl", "quadrupole_coupling_size_MHz": 8.44, "highest_NQR_line_MHz": 4.41}}}, "structure": {"cell": {"a": 12.104}, "sites": [["Hg", "24d", 0.0474, 0.1847, 0.6984], ["Ti", "4a", 0, 0, 0], ["As", "8c", 0.2341, 0.2341, 0.2341], ["As", "8c", 0.3492, 0.3492, 0.3492], ["Cl", "4b", 0.5, 0.5, 0.5], ["Cl", "24d", 0.04, 0.5478, 0.3089]], "relaxed_in": "r²SCAN+rVV10", "starting_structure": "a calculated one from the Materials Project"}, "ground_state": {"method": "r²SCAN+rVV10", "program": "dft", "energy_above_hull_meV_per_atom": 0, "magnetic_order": "antiferromagnetic"}, "notes_on_the_results": {"notes": ["Among the atoms of Hg, Vzz lies along 12 different directions.", "The gradients are those of the magnetic state, whose order, uneven filling of the orbitals or slight distortion can give a site a gradient or an asymmetry that the structure's symmetry forbids. Where it makes a site's atoms differ, the largest is given. Vzz runs from +4.06 to +4.27 at Cl2. An NQR line leaves out the hyperfine field of that order, which would split it.", "The remaining notes are on the crystal's structure and ground state.", "In its magnetic order, a distortion shifts atoms by up to 0.02 Å, which is averaged out in the structure that is given.", "The ground state's band edges weren't searched for again with spin–orbit coupling, so its gap with that may be too wide."]}, "run_times": {"this_property": ["r²SCAN+rVV10 single point with electric field gradients (72 atoms, 32 k-points, spin-polarised): 15 min on 16 vCPUs (Intel Xeon)."]}}